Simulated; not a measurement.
{"property": "binding of a point defect to a dislocation", "host": "SiC", "host_structure": "4H", "dislocation": "Frank partial of vacancy type", "burgers_vector": "1/4[0001], 2.52 Å long", "line": "⟨11-20⟩", "fault_plane": "(0001)", "core": "Si core", "form": "a bonding that a classical potential proposed, split or spread over 6 Å", "defect": "interstitial Ni", "series": ["Interstitials at the Frank partial of vacancy type (Si core) in 4H-SiC, by defect", "Interstitial Ni at the dislocations of 4H-SiC, by dislocation"], "definition": "The defect's energy in the perfect crystal less that at its best place found at the core, each over the same cell without it, so that a positive value means attraction. The defect is defined by the atoms added and removed, and may take any shape. The main value has the Fermi level at the middle of each method's own gap, and on each side the charge that HSE06 makes stable there, among those found. The cores' own bands keep their filling.", "cell": "A periodic cell of 720 atoms, 12.3 Å long along the line, has two straight dislocations of opposite sign, joined by a ribbon of Frank stacking fault. Each lies 16 Å from the nearest other, and the cell was strained to cancel its mean stress, except along the line. The two cores are chemically unlike. One dislocation takes the defect.", "method": "Plane-wave PAW DFT in our DFT code, at 0 K, with no vibrations or spin–orbit coupling. Every run has a cutoff of 330 eV (the middle of its fade, and below the program's default for many elements) and Gaussian smearing of 0.01 eV. r²SCAN relaxed the structures, at its own lattice. The values in HSE06 and a dielectric-dependent r²SCAN hybrid (15.1% exact exchange, which is 1/ε∞ in r²SCAN) are single points on those. Each supercell's energy follows our DFT code's search for lower electronic states, magnetic ones included. The reference is a perfect supercell of 768 atoms with the same length along the line. Forces are under 0.02 eV/Å, at the k-point (¼, ¼, ¼). Charged cells have Kumagai and Oba's correction, with r²SCAN's static permittivity (a mean of 10.0), and the two cells are aligned by the potential at the atoms farthest from the cores. A charge counts only where our own test finds its carriers bound to the defect, and not spread through the cell or along a core. A carrier that only a hybrid's own relaxation would trap is missed.", "search": "At the core the learned potential PET-OMat made 96 relaxations, from unlike hollows and other places and from random leaps. At each charge of the main search another learned potential relaxed 76 starts. In 312 more in all, the interstitial had changed places with a near atom. DFT relaxed 25 structures: the lowest of those, and at other charges its own lowest and some with a bond opened. The perfect crystal was searched likewise, with 9 in DFT.", "known_errors": "This kind of calculation missed its small check against measurements. In Si, r²SCAN binds neutral O 44% and neutral B 90% more strongly than measured, and neutral Au 53% more weakly, though measurements average over sites. A weaker check of sites, mostly against images of nitride alloys, passed with 9 of 10: in eight cases in GaN, AlN and diamond (four from one experiment) r²SCAN puts the solute on the observed side of the core, as its size alone would, and in GaN it picks the dislocation that gathers more Al, but not the one that gathers more Mg. Binding energies in other hosts, and the charge levels, are unchecked. In 15 repeats, a cell with 1.8 times the atoms changed r²SCAN's binding by 0.025 eV (3%) on average, and by up to 0.08 eV (20%) for a charged dopant in GaAs. In 5, a longer line changed it by 0.016 eV (1%) on average. In 29 random cases, two searches from different seeds, one twice as wide and neither with exchanges of atoms, gave main values within 0.05 eV in 25. For a vacancy and an interstitial in SiC they differed by 0.6 and 0.7 eV (19 and 66%). In 6 cases the energy at some charge differed by over 0.1 eV, so the other charges and the levels are less sure. On 67 bindings in 14 semiconductors, r²SCAN in VASP differed by 0.024 eV (2%) on average, and at most by 0.18 eV (43%), for Cu in InP. That leaves out five in which VASP ended in another spin state, and those in which it gave no value. In 58 tests of r²SCAN, PBEsol and RPBE on small cells, these settings gave forces within 0.5% of those at 600 eV with the default cores.", "doubts": ["Some of these results are doubtful; see the notes after them."], "charge": {"at_the_core": 1, "in_the_perfect_crystal": 0}, "binding_energy_eV": {"r²SCAN": 2.4, "HSE06": 2.41, "dielectric-dependent r²SCAN hybrid": 2.41}, "agreement": "All find attraction. They span 0.01 eV, or 0% of their mean size.", "by_charge": {"+2": {"r²SCAN at the core": "2 C + 4 Si at 2.12–2.46 Å, 0.0 μB", "r²SCAN in the perfect crystal": "6 C + 6 Si at 2.09–2.55 Å, 2.0 μB, and metastable, as freeing carriers to a band gains 0.13 eV"}, "+1": {"r²SCAN at the core": "2 C + 4 Si at 2.12–2.46 Å, 1.0 μB", "r²SCAN in the perfect crystal": "4 C + 5 Si at 1.90–2.37 Å, 1.0 μB", "binding_eV": {"r²SCAN": 3.48, "HSE06": 3.27}}, "0": {"r²SCAN at the core": "4 Si + 1 C at 2.09–2.38 Å, 0.0 μB", "r²SCAN in the perfect crystal": "4 C + 6 Si at 1.98–2.27 Å, 0.0 μB", "binding_eV": {"r²SCAN": 2.43, "HSE06": 2.35}}, "−1": {"r²SCAN at the core": "1 C + 4 Si at 2.07–2.40 Å, 1.0 μB, but not stable while the clean core is neutral, so the core itself may hold these carriers", "r²SCAN in the perfect crystal": "not calculated"}, "−2": {"r²SCAN at the core": "1 C + 3 Si at 2.05–2.33 Å, 0.0 μB, but not stable while the clean core is neutral, so the core itself may hold these carriers", "r²SCAN in the perfect crystal": "leaves electrons in a band"}}, "charge_levels": {"about": "Transitions between the charges that count, in eV above the perfect crystal's valence edge, so with no shallow, hydrogen-like ones. HSE06 has only the charges that r²SCAN makes stable in or near its gap, at the core or in the crystal. The core's are given only within the window in which the clean core stays neutral, as judged by the clean array's bands and by opening a bond to trap two carriers.", "r²SCAN": {"crystal's_gap": 2.61, "in_the_perfect_crystal": {"+1/0": 0.23}, "window": [0.57, 1.74], "at_the_core": {"+2/+1": 0.73, "+1/0": 1.28}, "binding_eV_with_the_Fermi_level_at_the_window's_ends": [3.29, 2.43]}, "HSE06": {"crystal's_gap": 3.14, "in_the_perfect_crystal": {"+2/+1": 0.38, "+1/0": 0.7}, "window": [0.59, 2.27], "at_the_core": {"+2/+1": 1.15, "+1/0": 1.62}, "binding_eV_with_the_Fermi_level_at_the_window's_ends": [3.84, 2.35]}}, "by_place": {"about": "r²SCAN's binding at each unlike place that it relaxed, with the charge 0 there and in the perfect crystal.", "columns": ["x from the core's middle (Å)", "y", "the clean site's volume (% over the crystal's)", "nearest atoms", "binding (eV)"], "rows": [[0.3, -0.1, 12.2, "4 Si + 1 C at 2.09–2.38 Å", 2.43], [0.9, -0.8, 12.6, "2 C + 4 Si at 2.13–2.46 Å", 2.35], [1.3, -1.0, 13.8, "2 C + 1 Si at 1.98–2.18 Å", 2.11], [3.2, -1.0, 14.2, "3 C + 3 Si at 1.99–2.43 Å", 1.85], [-2.4, 0.7, 4.9, "2 C + 4 Si at 1.89–2.22 Å", 1.58]]}, "structures_in_r²SCAN": {"about": "Of the main states. Atoms are given in Å from the guest, with z along the line, and at the core y normal to (0001). The crystal's nearest neighbours are 1.89 Å apart. An interstitial's clean site is the six nearest atoms of the clean cell. A Löwdin charge depends on its basis, and suits only a comparison of the two places.", "clean_core": {"period_ang": 3.08, "in_6.16_ang_of_line": {"rings_of_3_4_5_or_7_atoms": {"5": 6, "7": 10}, "atoms_without_their_four_usual_neighbours": {"Si bonded to 3 C and 1 Si": 8}}, "shortest_and_longest_bonds_ang": {"Si–C": [1.82, 2.07], "Si–Si": [2.26, 2.51]}, "least_and_greatest_bond_angle_deg": [85, 136]}, "at_the_core": {"ang_from_the_core's_middle": 1.2, "side": "away from the extra half-plane (stretched)", "clean_site's_Voronoi_volume_percent_over_the_crystal's": 12.6, "electron's_potential_energy_at_the_clean_site_over_the_far_atoms'_eV": -0.11, "nearest_atoms": "2 C + 4 Si at 2.12–2.46 Å", "host_atoms_that_moved_over_0.3_bonds": 2, "Lowdin_charge_e": 0.55, "moment_added_to_the_cell_muB": 1.0, "charge_correction_eV": 0.08, "atoms": ["Ni 0.00 0.00 0.00", "C 1.85 0.81 -0.65", "Si 1.18 1.62 0.96", "Si -0.68 -1.88 0.96", "C 0.28 -2.24 -0.62", "Si -2.28 0.14 0.88", "Si 1.99 -1.31 -0.61", "C -0.98 1.55 -2.20", "Si 0.96 1.65 -2.19", "Si -2.03 -0.02 -2.16", "Si -0.74 -1.89 -2.16", "C -2.39 1.94 0.92", "C -3.16 -0.37 -0.67", "C 1.94 0.83 2.49", "Si -1.97 2.47 -0.87", "C 0.28 -2.24 2.49"]}, "in_the_perfect_crystal": {"nearest_atoms": "4 C + 6 Si at 1.98–2.27 Å", "host_atoms_that_moved_over_0.3_bonds": 0, "Lowdin_charge_e": 0.68, "moment_added_to_the_cell_muB": 0.0, "relaxation_volume_from_the_cell's_pressure_ang3": 8.6, "atoms": ["Ni 0.00 0.00 0.00", "C -0.94 0.64 1.62", "C 1.87 0.64 0.00", "C -0.94 0.64 -1.62", "C 0.00 -2.00 0.00", "Si 0.92 1.29 1.59", "Si 0.92 1.29 -1.60", "Si -1.85 1.29 0.00", "Si -0.92 -1.33 1.59", "Si 1.84 -1.33 0.00", "Si -0.92 -1.33 -1.59"]}}, "notes_on_the_results": {"doubts": ["With the guest taken out again, the dislocation relaxed up to 0.34 eV below the clean cell in r²SCAN. In every method such a fall is taken off the binding of each state whose core has changed in that way, which for the main one is 0.34 eV in r²SCAN, 0.34 eV in HSE06 and 0.41 eV in the dielectric-dependent r²SCAN hybrid. A state that is only about halfway there is unsure by the whole fall, and a level includes any difference between its two charges' falls.", "Atoms over two bonds from the defect moved by up to 0.6 Å, so the core has shifted or been rebuilt, and the value holds for one defect in each 12 Å of line."]}, "run_times": ["r²SCAN relaxation of the host alone in the dipole's cell, with a search for lower electronic states, in our DFT code (720 atoms): 504 s on 16 vCPUs (AMD EPYC).", "a search of a defect's sites and shapes, with the learned potential PET-OMat, 2 runs (720 to 768 atoms): 268 to 788 s each on 16 vCPUs (AMD EPYC, Intel Xeon).", "r²SCAN relaxation of the defect in the dipole's cell, with a search for lower electronic states, in our DFT code, 25 runs (721 atoms): 41 to 79 s each on one H100.", "relaxations with a learned potential, and not DFT, 17 runs (721 to 769 atoms): 13 to 37 s each on one shared H100.", "r²SCAN relaxation of the host after the guest has left, in the dipole's cell, with a search for lower electronic states, in our DFT code, 5 runs (720 atoms): 26 to 39 s each on one H100.", "HSE06 single point of the defect in the dipole's cell, with a search for lower electronic states, in our DFT code, 5 runs (721 atoms): 57 to 86 s each on one H100.", "HSE06 single point of the host alone in the dipole's cell, with a search for lower electronic states, in our DFT code (720 atoms): 39 s on one H200.", "HSE06 single point of the host after the guest has left, in the dipole's cell, with a search for lower electronic states, in our DFT code (720 atoms): 41 s on one H100.", "r²SCAN relaxation of carriers that the clean core traps, in the dipole's cell, with a search for lower electronic states, in our DFT code, 2 runs (720 atoms): 547 to 781 s each on 16 vCPUs (AMD EPYC).", "HSE06 single point of carriers that the clean core traps, in the dipole's cell, with a search for lower electronic states, in our DFT code (720 atoms): 39 s on one H200.", "dielectric-dependent r²SCAN hybrid single point of the defect in the dipole's cell, with a search for lower electronic states, in our DFT code (721 atoms): 84 s on one H100.", "dielectric-dependent r²SCAN hybrid single point of the host alone in the dipole's cell, with a search for lower electronic states, in our DFT code (720 atoms): 57 s on one H200.", "dielectric-dependent r²SCAN hybrid single point of the host after the guest has left, in the dipole's cell, with a search for lower electronic states, in our DFT code (720 atoms): 56 s on one H100.", "r²SCAN relaxation of the host alone in the perfect supercell, with a search for lower electronic states, in our DFT code (768 atoms): 617 s on 16 vCPUs (AMD EPYC).", "r²SCAN relaxation of the defect in the perfect supercell, with a search for lower electronic states, in our DFT code, 8 runs (769 atoms): 31 to 75 s each on one H100.", "r²SCAN relaxation of the defect in the perfect supercell, with a search for lower electronic states, in our DFT code (769 atoms): 1,900 s on 16 vCPUs (AMD EPYC 9755).", "HSE06 single point of the defect in the perfect supercell, with a search for lower electronic states, in our DFT code, 3 runs (769 atoms): 58 to 104 s each on one H100.", "HSE06 single point of the host alone in the perfect supercell, with a search for lower electronic states, in our DFT code (768 atoms): 44 s on one H200.", "dielectric-dependent r²SCAN hybrid single point of the defect in the perfect supercell, with a search for lower electronic states, in our DFT code (769 atoms): 75 s on one H100.", "dielectric-dependent r²SCAN hybrid single point of the host alone in the perfect supercell, with a search for lower electronic states, in our DFT code (768 atoms): 69 s on one H200."]}